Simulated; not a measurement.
{"material": "amorphous SiO₂/largely crystalline HfO₂ with an oxide layer of 75% Y and 25% Ge", "family": "dipole layers between amorphous silica and largely crystalline hafnia", "design": {"dopant": "Y", "codopant": "Ge", "share": 25}, "added_cations_1e14_per_cm2": {"Ge": 1.81, "Y": 5.44}, "method": "Learned potentials made this structure. NEP89 quenched the two films, and PET-MAD relaxed them, and then, with every mass set to 25 u, melted the middle of the stack at 5000 K, held it at 3200 K for 4.5 ps, cooled it to 1400 K in 9 ps and then to 100 K, and relaxed it. r²SCAN at 500 eV (PAW, Γ point, dipole correction) then relaxed it for up to 12 steps, towards 0.12 eV/Å. Atoms tagged 0 stayed where the potentials put them, and those tagged 2 moved as one body. The undoped stacks' and crystalline oxides' values were calculated beforehand in the DFT code, with the same PAW files. A threshold shift is the vacuum step of a blank, which is the same stack with a layer of HfO₂, less this stack's.", "check_against_measurements": "This method missed its check: for six elements, differences between mean shifts were 0.32 V off, where 0.25 was allowed and predicting no change gives 0.44. That supports a large change's direction, and not its size. The other quantities are unchecked. No measured shift was compared for Ge. Measured with Y alone, in other stacks: −0.14 V for 0.1 nm of its oxide, and −0.22 V for 0.7 nm (Zheng et al., IEEE Transactions on Electron Devices, 2022).", "limits": "There is no silicon channel, gate metal or fixed charge, and the layer was put at the interface by hand. The potentials have no explicit long-range electrostatics. PET-MAD's energies favour large dipoles more than r²SCAN's do, so it probably exaggerates differences between layers. The slab's free faces can set its gap. The melt's height is fixed by an assumed volume for each oxide, which the added thickness mostly repeats.", "note": "This is one small glass. Its step scatters from glass to glass by 0.6 to 1.2 V, depending on the layer, so only the mean of many is a prediction. A state's shares are as the DFT code divides it among the atoms, and another division would give other shares.", "zero_of_the_shifts": "The blank only adds HfO₂ to HfO₂, which should shift nothing, yet its vacuum step lies 0.26 ± 0.05 V from that of the stack with no layer, for an unknown cause. So the zero of these shifts is unsure by about that much, and those from the blank were mostly more negative than the measured ones.", "threshold_shift_of_all_cells_V": {"mean": -0.322, "standard_error": 0.075, "cells": 128, "mean_from_the_stack_with_no_layer": -0.057}, "r2SCAN": {"vacuum_step_hafnia_less_silica_eV": -1.293, "slab_gap_eV": 4.362, "highest_filled_state_shares": {"Si": 0.03, "O": 0.95, "Hf": 0.0, "Ge": 0.0, "Y": 0.01}, "lowest_empty_state_shares": {"Si": 0.01, "O": 0.5, "Hf": 0.28, "Ge": 0.1, "Y": 0.1}, "threshold_shift_V": -0.099, "largest_force_left_eV_per_angstrom": 0.051, "dopants": {"Ge": {"effective_coordination_number": 3.99, "oxygen_bond_angstrom": 1.759, "share_of_its_oxygens_on_Si": 0.25, "share_of_its_oxygens_on_Hf": 0.62}, "Y": {"effective_coordination_number": 5.13, "oxygen_bond_angstrom": 2.254, "share_of_its_oxygens_on_Si": 0.38, "share_of_its_oxygens_on_Hf": 0.73}}, "Si_O_Si_bridges": 41, "oxygens_on_one_Si": 14, "O_O_bonds": 0}, "structure_from_the_learned_potentials": {"cell_angstrom": [10.5, 10.5, 29.0], "elements": "Si O O O O O O O O O Si Si O Si O O O O O Si O O Si Si Si O O Si O O O O O Si Si Si Si O O O Si O Si O O Si O Si O O O O O O O Si Si O O Si O Si Si O O Si O O O O O Si Hf Hf O Hf Hf O O O Hf O Hf O O O O O O O O O O O Hf Hf O O O O O O O O O O O Hf O O O Hf O Hf Hf O Hf O O Hf O Hf Hf O O Hf O O Hf O O Hf Hf O Hf O O O Hf O Hf O O Hf O O O O Ge O Y Y O Ge O Y O O O O Y Y O Y O", "tags": "010010000000111110100001100110100011110101010110101010110010011000011110111212122212222222211122112221121221121212111212122211122111212111121221111111111111111111111", "positions_angstrom": [[1.001, 0.464, 6.208], [0.128, 0.973, 10.114], [0.733, 9.462, 5.581], [10.414, 1.648, 5.866], [4.357, 9.508, 9.8], [9.079, 9.995, 8.545], [3.467, 5.588, 7.42], [7.79, 6.24, 5.22], [2.524, 7.428, 5.595], [0.857, 7.606, 7.532], [3.625, 1.691, 6.671], [9.263, 5.832, 5.802], [9.816, 1.865, 12.422], [4.559, 8.145, 10.664], [7.007, 0.389, 16.533], [7.578, 3.425, 13.939], [8.861, 7.053, 11.322], [1.061, 4.887, 7.769], [3.529, 0.388, 12.572], [0.24, 6.236, 8.162], [2.949, 3.075, 7.158], [9.174, 3.035, 7.899], [0.988, 7.881, 5.93], [9.09, 5.587, 10.617], [1.994, 3.879, 10.972], [4.939, 6.402, 5.271], [7.831, 2.153, 5.842], [9.884, 2.19, 10.87], [10.419, 6.018, 9.74], [4.55, 7.909, 7.352], [0.136, 0.193, 16.809], [6.599, 3.22, 7.899], [0.977, 0.293, 7.813], [2.572, 4.368, 8.032], [8.876, 4.368, 13.596], [0.048, 10.265, 9.091], [2.769, 6.478, 12.382], [7.75, 9.174, 10.433], [10.41, 6.859, 5.21], [5.178, 8.585, 12.128], [3.802, 6.824, 6.387], [8.389, 2.448, 10.169], [9.294, 2.764, 6.276], [8.014, 4.882, 9.597], [5.089, 1.95, 6.004], [9.183, 8.672, 11.068], [2.831, 4.14, 9.6], [7.906, 3.385, 8.876], [9.114, 4.688, 11.988], [3.947, 0.714, 7.905], [5.494, 2.663, 15.731], [9.305, 6.053, 7.426], [0.506, 3.378, 10.612], [6.349, 5.993, 7.382], [5.291, 2.338, 12.952], [10.465, 1.523, 17.686], [7.565, 9.588, 8.875], [6.233, 4.165, 5.445], [1.842, 5.238, 11.834], [6.339, 5.727, 5.775], [6.504, 0.295, 8.65], [4.912, 0.396, 9.175], [4.176, 1.762, 11.906], [2.498, 0.951, 5.76], [7.126, 8.416, 7.856], [6.422, 2.822, 6.312], [9.533, 4.225, 5.55], [3.168, 7.401, 11.055], [5.54, 7.247, 9.695], [2.916, 2.81, 11.826], [4.775, 1.476, 10.406], [5.906, 7.376, 8.087], [7.375, 0.499, 18.523], [9.013, 5.124, 19.316], [8.694, 0.908, 14.788], [8.825, 7.066, 23.361], [5.007, 8.396, 19.565], [1.821, 8.321, 21.777], [3.399, 9.618, 20.111], [1.824, 0.346, 21.972], [3.574, 9.733, 22.261], [5.323, 8.321, 21.779], [5.373, 3.509, 19.665], [0.077, 5.917, 23.785], [3.574, 3.11, 23.732], [8.824, 5.594, 21.975], [0.074, 8.356, 23.734], [5.322, 3.07, 21.776], [7.07, 3.109, 23.731], [7.073, 8.359, 23.736], [3.575, 0.67, 23.785], [1.2, 1.466, 18.811], [3.517, 7.109, 19.583], [0.184, 4.22, 20.081], [3.574, 4.481, 22.261], [0.074, 9.731, 22.263], [0.206, 2.616, 16.518], [4.957, 9.892, 18.136], [0.074, 3.108, 23.73], [7.073, 0.669, 23.79], [1.824, 3.071, 21.776], [7.065, 9.448, 20.02], [7.983, 6.796, 18.824], [3.574, 5.919, 23.788], [2.056, 8.855, 17.743], [8.823, 8.321, 21.779], [5.326, 0.345, 21.971], [9.06, 9.786, 15.953], [3.698, 2.102, 18.903], [5.323, 5.595, 21.972], [3.008, 3.82, 15.214], [7.073, 9.732, 22.265], [5.749, 5.744, 15.686], [1.825, 7.066, 23.359], [3.73, 2.857, 16.781], [3.557, 4.306, 20.235], [6.753, 1.639, 14.602], [8.823, 0.345, 21.976], [5.849, 10.349, 14.18], [5.324, 1.816, 23.359], [8.678, 9.377, 17.956], [8.824, 1.817, 23.361], [5.323, 7.066, 23.361], [7.072, 5.92, 23.785], [7.748, 8.268, 15.625], [1.904, 8.065, 15.722], [6.274, 1.864, 19.264], [0.074, 0.669, 23.786], [1.825, 1.818, 23.359], [0.03, 8.925, 10.103], [10.49, 6.859, 19.501], [2.974, 0.234, 18.325], [7.072, 4.482, 22.26], [0.23, 9.117, 14.939], [0.075, 4.482, 22.26], [3.055, 6.493, 16.466], [9.029, 1.614, 18.441], [9.234, 4.853, 17.424], [8.967, 8.351, 19.627], [1.826, 5.596, 21.969], [1.937, 3.28, 19.601], [3.57, 8.36, 23.731], [8.823, 3.07, 21.777], [1.689, 7.972, 19.661], [0.426, 6.76, 15.798], [4.886, 4.457, 17.855], [5.52, 7.388, 17.731], [0.184, 9.389, 20.126], [4.473, 9.627, 13.344], [1.83, 7.269, 13.48], [0.138, 1.674, 14.348], [5.685, 9.142, 16.147], [10.291, 3.86, 14.244], [4.625, 6.014, 17.04], [3.157, 0.968, 16.518], [10.074, 7.4, 13.632], [8.591, 5.814, 14.322], [7.128, 4.469, 20.06], [9.46, 9.15, 12.552], [4.114, 5.88, 12.995], [4.912, 4.32, 14.108], [7.829, 6.247, 16.405], [2.181, 3.992, 17.783], [0.919, 4.663, 16.131], [3.752, 8.891, 14.8]]}, "structure_after_r2SCAN": {"cell_angstrom": [10.5, 10.5, 29.0], "elements": "Si O O O O O O O O O Si Si O Si O O O O O Si O O Si Si Si O O Si O O O O O Si Si Si Si O O O Si O Si O O Si O Si O O O O O O O Si Si O O Si O Si Si O O Si O O O O O Si Hf Hf O Hf Hf O O O Hf O Hf O O O O O O O O O O O Hf Hf O O O O O O O O O O O Hf O O O Hf O Hf Hf O Hf O O Hf O Hf Hf O O Hf O O Hf O O Hf Hf O Hf O O O Hf O Hf O O Hf O O O O Ge O Y Y O Ge O Y O O O O Y Y O Y O", "tags": "010010000000111110100001100110100011110101010110101010110010011000011110111212122212222222211122112221121221121212111212122211122111212111121221111111111111111111111", "positions_angstrom": [[1.001, 0.464, 6.208], [0.14, 0.965, 10.096], [0.733, 9.462, 5.581], [10.414, 1.648, 5.866], [4.384, 9.497, 9.754], [9.079, 9.995, 8.545], [3.467, 5.588, 7.42], [7.79, 6.24, 5.22], [2.524, 7.428, 5.595], [0.857, 7.606, 7.532], [3.625, 1.691, 6.671], [9.263, 5.832, 5.802], [9.923, 1.974, 12.349], [4.57, 8.123, 10.588], [7.266, 0.391, 16.223], [7.736, 3.468, 13.723], [8.77, 7.069, 11.215], [1.061, 4.887, 7.769], [3.595, 0.41, 12.502], [0.24, 6.236, 8.162], [2.949, 3.075, 7.158], [9.174, 3.035, 7.899], [0.988, 7.881, 5.93], [9.087, 5.627, 10.539], [2.018, 3.868, 10.913], [4.939, 6.402, 5.271], [7.831, 2.153, 5.842], [9.928, 2.228, 10.793], [10.442, 6.062, 9.731], [4.55, 7.909, 7.352], [0.436, 0.317, 16.39], [6.599, 3.22, 7.899], [0.977, 0.293, 7.813], [2.572, 4.368, 8.032], [9.066, 4.376, 13.452], [0.048, 10.251, 9.089], [2.887, 6.424, 12.225], [7.723, 9.243, 10.448], [10.41, 6.859, 5.21], [5.206, 8.53, 12.039], [3.802, 6.824, 6.387], [8.399, 2.457, 10.159], [9.294, 2.764, 6.276], [8.006, 4.892, 9.557], [5.089, 1.95, 6.004], [9.135, 8.679, 11.064], [2.903, 4.152, 9.583], [7.906, 3.385, 8.876], [9.258, 4.713, 11.86], [3.947, 0.714, 7.905], [5.808, 2.712, 15.511], [9.305, 6.053, 7.426], [0.558, 3.383, 10.449], [6.349, 5.993, 7.382], [5.391, 2.36, 12.776], [10.796, 1.576, 17.379], [7.565, 9.588, 8.875], [6.233, 4.165, 5.445], [1.856, 5.23, 11.771], [6.339, 5.727, 5.775], [6.504, 0.295, 8.65], [4.922, 0.393, 9.147], [4.206, 1.794, 11.827], [2.498, 0.951, 5.76], [7.126, 8.416, 7.856], [6.422, 2.822, 6.312], [9.533, 4.225, 5.55], [3.16, 7.394, 10.91], [5.575, 7.211, 9.679], [2.887, 2.772, 11.782], [4.77, 1.505, 10.328], [5.906, 7.376, 8.087], [7.701, 0.542, 18.191], [9.358, 5.185, 19.037], [8.954, 0.992, 14.558], [9.185, 7.125, 23.018], [5.349, 8.436, 19.248], [2.181, 8.379, 21.434], [3.753, 9.673, 19.785], [2.184, 0.404, 21.629], [3.934, 9.791, 21.918], [5.683, 8.379, 21.436], [5.718, 3.556, 19.33], [0.437, 5.975, 23.442], [3.933, 3.168, 23.389], [9.184, 5.652, 21.632], [0.434, 8.415, 23.391], [5.682, 3.128, 21.433], [7.43, 3.167, 23.388], [7.433, 8.417, 23.394], [3.935, 0.728, 23.442], [1.528, 1.489, 18.49], [3.856, 7.168, 19.251], [0.546, 4.283, 19.753], [3.934, 4.54, 21.918], [0.434, 9.79, 21.92], [0.564, 2.724, 16.279], [5.272, 9.894, 17.793], [0.434, 3.166, 23.387], [7.433, 0.728, 23.447], [2.184, 3.13, 21.433], [7.424, 9.522, 19.689], [8.308, 6.864, 18.56], [3.934, 5.977, 23.445], [2.336, 8.946, 17.459], [9.183, 8.379, 21.436], [5.686, 0.403, 21.628], [9.351, 9.824, 15.61], [4.033, 2.144, 18.578], [5.683, 5.654, 21.629], [3.331, 3.908, 14.926], [7.433, 9.79, 21.922], [5.967, 5.881, 15.359], [2.185, 7.124, 23.016], [4.03, 2.922, 16.472], [3.905, 4.344, 19.899], [6.998, 1.637, 14.373], [9.183, 0.403, 21.633], [6.062, 10.369, 13.913], [5.684, 1.875, 23.016], [9.042, 9.44, 17.618], [9.184, 1.875, 23.018], [5.683, 7.125, 23.018], [7.432, 5.978, 23.442], [8.061, 8.273, 15.354], [2.134, 8.123, 15.495], [6.602, 1.903, 18.92], [0.434, 0.727, 23.443], [2.185, 1.876, 23.016], [0.002, 8.925, 10.116], [10.832, 6.92, 19.17], [3.33, 0.282, 17.991], [7.432, 4.54, 21.918], [0.528, 9.143, 14.646], [0.435, 4.54, 21.917], [3.274, 6.534, 16.25], [9.351, 1.654, 18.105], [9.51, 4.887, 17.161], [9.322, 8.425, 19.294], [2.186, 5.654, 21.626], [2.281, 3.309, 19.281], [3.93, 8.418, 23.388], [9.183, 3.129, 21.434], [2.029, 8.028, 19.342], [0.611, 6.838, 15.637], [5.226, 4.518, 17.534], [5.86, 7.384, 17.445], [0.539, 9.451, 19.79], [4.609, 9.674, 13.199], [2.06, 7.229, 13.384], [0.439, 1.756, 14.192], [6.001, 9.101, 15.838], [10.507, 3.932, 14.072], [4.87, 6.068, 16.748], [3.449, 1.038, 16.194], [10.265, 7.356, 13.511], [8.775, 5.815, 14.172], [7.464, 4.523, 19.732], [9.432, 9.096, 12.56], [4.28, 5.795, 12.657], [5.27, 4.387, 13.819], [8.052, 6.282, 16.231], [2.516, 4.07, 17.498], [1.248, 4.764, 15.874], [3.978, 8.922, 14.665]]}, "run_times": ["melt and quench of 2 cells with the learned potential PET-MAD, 64 runs (165 atoms): 2,286 to 6,324 s each on 4 vCPUs (AMD EPYC, Intel Xeon).", "r²SCAN relaxation, 128 runs (165 atoms): 93 to 1,275 s each on 16 vCPUs (AMD EPYC, Intel Xeon).", "HSE06 single point, 4 runs (165 atoms): 415 to 929 s each on 16 vCPUs (AMD EPYC, Intel Xeon)."]}